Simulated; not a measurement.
{"material": "amorphous Al₅₅Si₄₅ oxynitride with 24% N", "family": "silicate, aluminate and oxynitride glasses", "design": {"Al": 55, "Mg": 0, "Sr": 0, "La": 0, "Y": 0, "Sc": 0, "Ta": 0, "Ti": 0, "nitrogen": 24}, "nominal_atomic_percent": {"Al": 21.65, "Si": 17.71, "O": 46.08, "N": 14.55}, "method": "A learned potential (a NEP fitted to r²SCAN) cooled 16 melts of about 400 atoms from 3722 K at 7 K/ps in LAMMPS. Anions were kept from pairing in the melts, and any percentage of N in the name is of the anions. The densities and neighbours are the potential's, at 300 K, over the 16 that stayed amorphous. The mean coordination counts the anions around a cation, which lie within 2.4 Å of Al and 2.1 Å of Si, or 0.1 Å more for nitrogen. The neighbours are counted in the same way. The rest are means over small cells, which the potential quenched faster. r²SCAN in the DFT code relaxed the atoms without spin, in a cell whose volume the potential had set, and HSE06 was run on the result. A gap lies between a cell's highest filled and lowest empty levels at Γ, so tail and defect states count. The formation energy is from the elements' crystals and O₂ and N₂ molecules, with no correction. The quench is many orders of magnitude faster than any real melt's, and the glass has no hydrogen or pores, so a deposited film may be denser or lighter. This composition may crystallise, unmix or lose nitrogen when it is really melted.", "check_against_measurements": {"summary": "This method's density was compared with 56 measurements on bulk silicate, aluminate and oxynitride glasses, of which 23 were new after the potential's last refit. It was 4% low on average and 11% low at worst, in the only glass with Ta, and a change between two glasses was off by 3.7% (root mean square). Only one glass had Ti, and every one with nitrogen also had Mg, Sr, Sc, Y or La. The number density is the same quantity over the known mean mass, so it has the same errors. No deposited film was compared, and nor was any gap, formation energy or coordination number.", "properties": {"density": {"bar": "met", "least_change_taken_as_resolved": "8%"}, "number density": {"bar": "met", "least_change_taken_as_resolved": "8%"}}}, "density_g_per_cm3": {"mean": 2.781, "standard_error": 0.008}, "atoms_per_nm3": {"mean": 82.791, "standard_error": 0.238}, "mean_coordination": {"mean": 4.166, "standard_error": 0.011}, "formation_energy_ev_per_atom": {"mean": -2.504, "standard_error": 0.012}, "r2scan_gap_ev": {"mean": 3.616, "standard_error": 0.112}, "hse06_gap_ev": {"mean": 4.533, "standard_error": 0.117}, "each_glass_density_g_per_cm3": [2.737, 2.776, 2.829, 2.725, 2.813, 2.781, 2.798, 2.776, 2.759, 2.811, 2.72, 2.814, 2.787, 2.794, 2.794, 2.779], "neighbours": {"Al": {"O": {"number": 3.368, "distance_angstrom": 1.829}, "N": {"number": 0.931, "distance_angstrom": 1.896}}, "Si": {"O": {"number": 2.515, "distance_angstrom": 1.648}, "N": {"number": 1.489, "distance_angstrom": 1.721}}}, "small_cells": {"asked": 6, "relaxed": 6, "with_hse06": 6, "whose_relaxation_ended_early": 0, "with_crystalline_order": 0}, "run_times": ["a learned potential's quench at 7 K/ps in LAMMPS, 4 melts to a run, 4 runs (399 to 401 atoms): 4,212 to 4,991 s each on 4 vCPUs (AMD EPYC).", "a learned potential's quench of 6 small cells in LAMMPS (81 atoms): 264 s on 4 vCPUs (AMD EPYC).", "r²SCAN relaxation, 6 runs (79 to 81 atoms): 15 to 30 s each on 16 vCPUs (AMD EPYC).", "r²SCAN single point, 6 runs (79 to 81 atoms): 6 to 15 s each on 16 vCPUs (AMD EPYC, Intel Xeon).", "HSE06 single point, 6 runs (79 to 81 atoms): 11 to 38 s each on 16 vCPUs (AMD EPYC, Intel Xeon)."]}